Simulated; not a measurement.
{"formula": "Rb2PdI2Br2", "space_group": "Pmm2", "property": "electric field gradients and quadrupole couplings", "method": {"name": "r²SCAN+rVV10", "program": "dft", "known_error": "In our tests on 74 crystals, 83 quadrupole couplings of various elements lay typically 10% from the measured ones, and within 25% four times in five, though small ones can be far off."}, "notes": ["The gradients are for atoms at rest. Vzz is the tensor's principal value of largest size. A coupling is the size of eQVzz/h, for the isotope's tabulated quadrupole moment Q (Stone, IAEA, INDC(NDS)-0833, 2021). A site's number counts its element's sites in the structure's order.", "Spin–orbit coupling is left out, which can move the gradients at and beside I. In our tests it moved some heavy elements' by next to nothing, and Bi's in Bi₂Se₃ by over half.", "The remaining notes are on the crystal's structure and ground state.", "In our tests on compounds of Rh, Ir, Pd, Pt or Au with oxygen or a halogen, the gap in r²SCAN+rVV10 was typically 30 to 50% narrower than HSE06's, which may itself be too wide.", "With spin–orbit coupling a gap in r²SCAN+rVV10 is usually too narrow, so it needn't be nearer the real one than the gap without."], "caution": "Some of these results are doubtful; see the notes after them.", "structure": {"cell": {"a": 4.578, "b": 7.801, "c": 7.794}, "sites": [["Rb", "1a", 0, 0, 0], ["Rb", "1b", 0, 0.5, 0.4391], ["Pd", "1c", 0.5, 0, 0.4709], ["I", "2h", 0.5, 0.2363, 0.7071], ["Br", "2h", 0.5, 0.2262, 0.2439]], "relaxed_in": "r²SCAN+rVV10", "starting_structure": "a calculated one from the Open Quantum Materials Database"}, "values": {"sites": {"Rb1": {"Vzz_1e21_V_per_m2": 1.19, "asymmetry": 0.98, "isotope": "87Rb", "quadrupole_coupling_size_MHz": 3.86, "highest_NQR_line_MHz": 2.22}, "Rb2": {"Vzz_1e21_V_per_m2": 1.44, "asymmetry": 0.49, "isotope": "87Rb", "quadrupole_coupling_size_MHz": 4.65, "highest_NQR_line_MHz": 2.42}, "Pd": {"Vzz_1e21_V_per_m2": null}, "I": {"Vzz_1e21_V_per_m2": 59.9, "asymmetry": 0.11, "isotope": "127I", "quadrupole_coupling_size_MHz": 997, "highest_NQR_line_MHz": 298}, "Br": {"Vzz_1e21_V_per_m2": 32.2, "asymmetry": 0.19, "Vzz_axis": "towards a neighbouring Pd", "isotope": "79Br", "quadrupole_coupling_size_MHz": 240, "highest_NQR_line_MHz": 121}}}, "ground_state": {"method": "r²SCAN+rVV10", "program": "dft", "energy_above_hull_meV_per_atom": 46, "magnetic_order": "none"}, "notes_on_the_results": {"notes": ["In 10²¹ V/m², Vzz comes out as −16.7 (asymmetry 0.00) at Pd. That isn't given as a value, since it's what is left of large parts that cancel, on which our codes have disagreed.", "By Löwdin's projections, Br's p orbital along the axis of Vzz holds 1.66 electrons, and the two across it 1.95 each on average. These counts move charge from anions to cations, so they compare only between sites with like neighbours, and to about 0.03 electron. In our tests such counts followed large changes of a gradient, but not always those of about 10%.", "Where the asymmetry is near 1, Vzz's sign and axis say little."]}, "run_times": {"this_property": ["r²SCAN+rVV10 single point with electric field gradients (7 atoms, 128 k-points): 39 s on 4 vCPUs (Intel Xeon).", "r²SCAN+rVV10 single point (7 atoms, 128 k-points): 57 s on 4 vCPUs (Intel Xeon).", "Together these used 6.4 vCPU-minutes."]}}